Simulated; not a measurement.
{"formula": "Rb2LiAsO4", "space_group": "Cmc2_1", "property": "orbital make-up of the electronic states", "method": {"name": "r²SCAN, with Löwdin's projections of the states", "program": "our DFT code", "known_error": "In our tests on 61 crystals, our DFT code and VASP agreed within 0.05 eV on a centre and 1 point on a share nine times in ten, but another choice of orbitals often changes a share by 10 to 60% of itself, and typically moves a centre by 0.1 eV, or by 0.3 for an early metal's d and 0.7 for a metal's p."}, "notes": ["Our DFT code projects the states on free atoms' orbitals, made orthogonal by Löwdin's method, and our own script averages over energy, so counts and shares are approximate.", "A shell's centre is the mean energy of the middle 80% of its filled states, over all its element's atoms, and its marks are the means around their 10% and 90% points. Its count includes its share of the bonds, so a formally empty shell has one too.", "What a shell has below the lowest energy that is counted, as in the 2s bands of N, O and F, is left out, so its count can be short.", "Energies are from the valence-band top, and states are counted down to −12 eV, or −17 for Rb 4p and As 4s. A shell may have gaps between its marks, so its centre is a mean and needn't be a level. Weight in a distant band can pull a mark far out, and the centre too.", "The shares of the highest filled and the lowest empty state are means over any states that are degenerate with them. Those within 0.3 eV can differ, since a flatter band nearby can outweigh that state.", "These states are calculated without spin–orbit coupling, which would split Rb 4p.", "The remaining notes are on the crystal's structure and ground state.", "The gap in r²SCAN is typically 20 to 30% too narrow, by our tests."], "caution": "Some of these results are doubtful; see the notes after them.", "structure": {"cell": {"a": 5.803, "b": 11.713, "c": 7.876}, "sites": [["Rb", "4a", 0, 0.0583, 0], ["Rb", "4a", 0, 0.3962, 0.1483], ["Li", "4a", 0, 0.2039, 0.4192], ["As", "4a", 0, 0.3103, 0.7055], ["O", "4a", 0, 0.1666, 0.6732], ["O", "4a", 0, 0.3665, 0.5062], ["O", "8b", 0.2373, 0.355, 0.8107]], "relaxed_in": "r²SCAN", "starting_structure": "a measured one from the Crystallography Open Database"}, "values": {"filled_shells": {"Rb 4p": {"electrons_per_atom": 6.0, "centre_eV": -8.94, "lower_mark_eV": -9.2, "upper_mark_eV": -8.6}, "As 4s": {"electrons_per_atom": 0.5, "centre_eV": -7.24, "lower_mark_eV": -7.8, "upper_mark_eV": -7.2}, "As 4p": {"electrons_per_atom": 1.2, "centre_eV": -3.81, "lower_mark_eV": -4.0, "upper_mark_eV": -3.2}, "O 2p": {"electrons_per_atom": 5.1, "centre_eV": -1.53, "lower_mark_eV": -4.5, "upper_mark_eV": -0.2}}, "shares_within_0.3_eV_of_the_valence_band_top_percent": {"O 2p": 98, "the rest": 2}, "shares_within_0.3_eV_of_the_conduction_band_bottom_percent": {"O 2p": 11, "As 4s": 6, "As 4p": 1, "the rest": 82}, "shares_of_the_highest_filled_state_percent": {"O 2p": 99, "the rest": 1}, "shares_of_the_lowest_empty_state_percent": {"O 2p": 9, "As 4s": 5, "the rest": 85}}, "ground_state": {"method": "r²SCAN", "program": "our DFT code", "energy_above_hull_meV_per_atom": 0, "magnetic_order": "none"}, "notes_on_the_results": {"notes": ["The highest energy at which Rb 4p holds most of the states is −8.58 eV, and the next band begins 1.15 eV above that.", "The rest of the states lies in shells that aren't named, such as most elements' outer s, or in no orbital, as between the atoms. At the conduction-band bottom it is so large that the named shells are a poor description. Most metals' empty p shells aren't projected on, so their neighbours' counts and shares take in part of that weight."]}, "run_times": {"this_property": ["Our DFT code, r²SCAN single point with density of states (16 atoms, 100 k-points, 847-point k-mesh for the density of states): 36 s on 16 vCPUs (AMD EPYC)."]}}